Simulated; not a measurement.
{"formula": "Zr3Co2Pd", "space_group": "P4/mmm", "property": "magnetic moments under pressure", "method": {"name": "r²SCAN, from cells of slightly less and more volume with the shape and atoms relaxed, at 0 K", "program": "dft", "known_error": "In our tests of r²SCAN on three strongly magnetic metals, the net moment's fall with pressure was within 12% of the measured one in two of them, but three times too small in YFe₂, and in 29 crystals whose d ln m/d ln V was 1 or more, another meta-GGA found no magnetic order in half, and typically differed by a factor of two in the rest."}, "notes": ["The remaining notes are on the crystal's structure and ground state.", "r²SCAN puts the magnetic metals Cr, Fe and Co too low in energy beside many of their compounds, so one that has been made can seem unstable, most of all where that element is among its competing phases.", "r²SCAN can give a metal moments that are too large, or that the real one lacks, and can choose the wrong order."], "structure": {"cell": {"a": 3.208, "c": 10.03}, "sites": [["Zr", "1a", 0, 0, 0], ["Zr", "2g", 0, 0, 0.321], ["Co", "2h", 0.5, 0.5, 0.1604], ["Pd", "1d", 0.5, 0.5, 0.5]], "relaxed_in": "r²SCAN", "starting_structure": "a calculated one from the Alexandria database"}, "values": {"log_moment_slope_with_log_volume": 1.48, "hydrostatic_bulk_modulus_GPa": 135}, "ground_state": {"method": "r²SCAN", "program": "dft", "energy_above_hull_meV_per_atom": 32, "magnetic_order": "antiferromagnetic"}, "notes_on_the_results": {"notes": ["With 2% less and more volume (steps of 0.02 in ln V), and the shape and atoms relaxed, in the same magnetic order, the pressure changes by +2.81 and −2.60 GPa, which is a bulk modulus of 135 GPa. Each 1% of volume changes a by 0.41% and c by 0.19%.", "The integral of the spin density's size, which is 0.68 μB per atom, changes by −3.01% when squeezed and by +2.90% when stretched, so d ln m/d ln V is 1.48."]}, "run_times": {"this_property": ["r²SCAN relaxation in a fixed cell, 5 runs (6 atoms, 864 k-points, spin-polarised): from 9 s (1 step) to 42 s (3 steps) on 16 vCPUs, summing to 1.9 min."]}}